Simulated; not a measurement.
{"formula": "Rh4CuZn3", "space_group": "I4/mmm", "property": "electric field gradients and quadrupole couplings", "method": {"name": "r²SCAN", "program": "dft", "known_error": "In our tests on 74 crystals, 83 quadrupole couplings of various elements lay typically 10% from the measured ones, and within 25% four times in five, though small ones can be far off."}, "notes": ["The gradients are for atoms at rest. Vzz is the tensor's principal value of largest size. A coupling is the size of eQVzz/h, for the isotope's tabulated quadrupole moment Q (Stone, IAEA, INDC(NDS)-0833, 2021). A site's number counts its element's sites in the structure's order."], "caution": "Some of these results are doubtful; see the notes after them.", "values": {"sites": {"Rh": {"Vzz_1e21_V_per_m2": 0.94, "asymmetry": 0.92}, "Cu": {"Vzz_1e21_V_per_m2": -0.09, "asymmetry": 0.0, "Vzz_axis": "along c", "isotope": "63Cu", "quadrupole_coupling_size_MHz": 0.492, "highest_NQR_line_MHz": 0.246}, "Zn1": {"Vzz_1e21_V_per_m2": 0.23, "asymmetry": 0.0, "isotope": "67Zn", "quadrupole_coupling_size_MHz": 0.677, "highest_NQR_line_MHz": 0.203}, "Zn2": {"Vzz_1e21_V_per_m2": -0.21, "asymmetry": 0.0, "isotope": "67Zn", "quadrupole_coupling_size_MHz": 0.628, "highest_NQR_line_MHz": 0.188}}}, "structure": {"cell": {"a": 4.203, "c": 11.929}, "sites": [["Rh", "8g", 0, 0.5, 0.1243], ["Cu", "2a", 0, 0, 0], ["Zn", "2b", 0, 0, 0.5], ["Zn", "4e", 0, 0, 0.2491]], "relaxed_in": "r²SCAN", "starting_structure": "a calculated one from the Alexandria database"}, "ground_state": {"method": "r²SCAN", "program": "dft", "energy_above_hull_meV_per_atom": 47, "magnetic_order": "none"}, "notes_on_the_results": {"notes": ["At Cu, a coarser mesh of k-points changes the gradient by 35%.", "By Löwdin's projections, Cu's d orbitals hold 9.67 electrons, and dxy + dx²−y² − (dxz + dyz)/2 − dz² is −0.01, with z along the axis of Vzz. These counts move charge from anions to cations, so they compare only between sites with like neighbours, and to about 0.03 electron. A positive imbalance makes Vzz more positive, but uneven p orbitals, which aren't counted, often outweigh it.", "At Rh, Zn1 and Zn2, a coarser mesh of k-points may change the gradient by up to a quarter, or by 0.04 × 10²¹ V/m² where it is small.", "Where the asymmetry is near 1, Vzz's sign and axis say little."]}, "run_times": {"this_property": ["r²SCAN single point with electric field gradients (8 atoms, 4,000 k-points): 11 s on 16 vCPUs (AMD EPYC).", "r²SCAN single point with electric field gradients (8 atoms, 1,944 k-points): 38 s on 4 vCPUs (AMD EPYC).", "r²SCAN single point (8 atoms, 864 k-points): 29 s on 4 vCPUs (AMD EPYC).", "Together these used 7.4 vCPU-minutes."]}}